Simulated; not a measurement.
{"formula": "CaY2Rh9", "space_group": "R-3m", "property": "orbital make-up of the electronic states", "method": {"name": "r²SCAN, with Löwdin's projections of the states", "program": "our DFT code", "known_error": "In our tests on 61 crystals, our DFT code and VASP agreed within 0.05 eV on a centre and 1 point on a share nine times in ten, but another choice of orbitals often changes a share by 10 to 60% of itself, and typically moves a centre by 0.1 eV, or by 0.3 for an early metal's d and 0.7 for a metal's p."}, "notes": ["Our DFT code projects the states on free atoms' orbitals, made orthogonal by Löwdin's method, and our own script averages over energy, so counts and shares are approximate.", "A shell's centre is the mean energy of the middle 80% of its filled states, over all its element's atoms, and its marks are the means around their 10% and 90% points. Its count includes its share of the bonds, so a formally empty shell has one too.", "Energies are from the Fermi level, and states are counted down to −12 eV, or −17 for Y 4d. A shell may have gaps between its marks, so its centre is a mean and needn't be a level. Weight in a distant band can pull a mark far out, and the centre too.", "Densities of states are of both spins, and are converged to about 5%, except beside narrow peaks and in dips. Those at the Fermi level are averaged over about 0.1 eV, so beside a steep edge they take in its tail.", "The rest of the states lies in shells that aren't named, such as most elements' outer s, or in no orbital, as between the atoms. Most metals' empty p shells aren't projected on, so their neighbours' counts and shares take in part of that weight.", "The empty d shell of Ca is projected on for the shares, and not for the counts.", "The d shells of Ca and Y are wide enough to take in part of the neighbours' states, so their weight in the filled states and at the Fermi level can be too high."], "structure": {"cell": {"a": 5.242, "c": 25.949}, "sites": [["Ca", "3a", 0, 0, 0], ["Y", "6c", 0, 0, 0.1378], ["Rh", "3b", 0, 0, 0.5], ["Rh", "6c", 0, 0, 0.3325], ["Rh", "18h", 0.1671, 0.8329, 0.251]], "relaxed_in": "r²SCAN", "starting_structure": "a calculated one from the Alexandria database"}, "values": {"filled_shells": {"Y 4d": {"electrons_per_atom": 2.0, "centre_eV": -2.32, "lower_mark_eV": -4.3, "upper_mark_eV": -0.7}, "Rh 4d": {"electrons_per_atom": 8.3, "centre_eV": -2.54, "lower_mark_eV": -4.5, "upper_mark_eV": -0.5}}, "states_at_the_fermi_level_per_eV_per_atom": 0.98, "mean_states_per_eV_per_atom_in_ranges_from_the_fermi_level": {"−1.5 to 0 eV": 1.4, "−0.3 to 0 eV": 1.07, "0 to 0.3 eV": 0.82, "0 to 1.5 eV": 0.68}, "shares_at_the_fermi_level_percent": {"Rh 4d": 86, "Y 4d": 4, "Ca 3d": 2, "the rest": 8}, "states_at_the_fermi_level_per_eV_per_atom_of_its_element": {"Ca 3d": 0.21, "Y 4d": 0.23, "Rh 4d": 1.12}}, "ground_state": {"method": "r²SCAN", "program": "our DFT code", "energy_above_hull_meV_per_atom": 14, "magnetic_order": "none"}, "notes_on_the_results": {"notes": ["Within 1.5 eV of the Fermi level the density of states, per eV and atom and averaged over about 0.1 eV, is highest (1.65) at −1.10 eV. Within 1.5 eV of the Fermi level it is lowest (0.43) at the upper end of that range."]}, "run_times": {"this_property": ["Our DFT code, r²SCAN single point with density of states, 2 runs (12 atoms, 8×8×8 k-mesh, 15×15×15 k-mesh for the density of states): 71 s to 2.4 min each on 16 vCPUs (Intel Xeon).", "Of these, the runs added for the analysis of the shells (methods run: r²SCAN) used 38 vCPU-minutes.", "Of these, the runs added for the analysis of the Fermi level (methods run: r²SCAN) used 19 vCPU-minutes.", "A calculation may also rest on runs that weren't added for it."]}}